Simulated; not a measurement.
{"material": "amorphous Al₄₇Si₂₄Y₁₉Ti₁₀ oxide", "family": "silicate glasses and oxynitrides", "design": {"base": "Al", "second": "Si", "second_percent": 24, "third": "Y", "third_percent": 19, "fourth": "Ti", "fourth_percent": 10, "nitrogen": 0}, "nominal_atomic_percent": {"Al": 17.6, "O": 62.55, "Si": 8.99, "Ti": 3.75, "Y": 7.12}, "method": "One cell of this glass, which learned potentials quenched from the melt and DFT then relaxed. One cell's values scatter about the glass's. Springs kept the hot anions from pairing. So fast a quench leaves more disorder than a real glass has, and the composition may really crystallise or unmix. VASP then calculated the cells in r²SCAN+rVV10 at one k-point, without spin. A cell counts as relaxed if no force is over 0.15 eV/Å. A learned potential proposes how the ions follow a strain or a field, and directions in which it slides are pinned. That can leave one cell's modulus a fifth too high. The moduli are Voigt's averages, an upper bound. Neighbours are counted within 1.32 times the cation's usual distance to its three nearest anions, and their means are over the cations. The mean bond length averages each kind of bond's median. The formation energy is from the elements' crystals and molecules, whose runs had their own cutoff and k-meshes, with no correction. The electrons' responses are plain r²SCAN's. The spectrum is of independent electrons on a finer mesh, with the empty bands raised by HSE06's shift. Tauc's line is fitted where α is 30,000 to 100,000 per cm, and no gap is given where it ends well below the cells' lowest transitions. The index is at 633 nm, from ε∞ in a finite field, with that spectrum's dispersion.", "check_against_measurements": {"summary": "Against measurements on dense films and bulk glasses of oxides and oxynitrides, this method's mean error, and its root-mean-square error in a change, were: density 1% low and 5% (45 cases); Young's modulus 18% low and 21% (29 cases); index 1% high and 3% (34 cases); dielectric constant κ 3% low and 37% (76 cases); Tauc gap 13% low and 23% (31 cases, and 1 with no value). Over amorphous materials of all sorts, they were 1% high and 2% for 50 bond lengths, and 1% high and 13% for 53 coordination numbers. No formation energy or thermal conductivity was compared.", "properties": {"density": {"bar": "met", "least_change_taken_as_resolved": "12%"}, "Young's modulus": {"bar": "missed, with an error in a change of 21% (23% among films), against a bar of 11% and 64% for predicting no change", "least_change_taken_as_resolved": "26%"}, "refractive index": {"bar": "missed, with an error in a change of 4.1% among films, against a bar of 3.5% and 19% for predicting no change", "least_change_taken_as_resolved": "7%"}, "dielectric constant κ": {"bar": "missed, with an error in a change of 37% (45% among films), against a bar of 15% and 90% for predicting no change", "least_change_taken_as_resolved": "45%"}, "Tauc gap": {"bar": "missed, with an error in a change of 23%, against a bar of 9% and 39% for predicting no change", "least_change_taken_as_resolved": "26%"}, "mean bond length": {"bar": "missed, with an error in a change of 2.7% among films, against a bar of 2% and 22% for predicting no change", "least_change_taken_as_resolved": "4%"}, "mean coordination number": {"bar": "missed, with an error in a change of 13% (15% among films), against a bar of 10% and 69% for predicting no change", "least_change_taken_as_resolved": "17%"}}}, "atoms_in_the_cell": {"Al": 19, "O": 63, "Si": 9, "Ti": 3, "Y": 7}, "density_g_per_cm3": 3.331, "youngs_modulus_gpa": 106.071, "mean_coordination": 4.658, "mean_bond_length_angstrom": 1.889, "formation_energy_ev_per_atom": -3.291, "static_dielectric_constant": 8.375, "refractive_index": 1.718, "tauc_gap_ev": 5.209, "bulk_modulus_gpa": 82.503, "shear_modulus_gpa": 41.25, "electronic_dielectric_constant": 2.894, "hse06_gap_between_levels_at_gamma_ev": 5.242, "failures": [], "structure_from_the_learned_potential": {"cubic_cell_side_angstrom": 10.833, "positions_angstrom": {"Al": [[5.911, 8.654, 5.289], [9.095, 8.658, 0.636], [0.275, 1.007, 6.469], [7.799, 8.093, 7.145], [5.841, 0.931, 5.898], [10.115, 7.24, 3.282], [3.708, 4.614, 5.517], [7.86, 4.659, 1.153], [0.105, 3.136, 1.45], [8.881, 6.243, 9.473], [6.931, 10.015, 3.263], [6.486, 3.656, 4.497], [10.808, 7.886, 6.042], [5.631, 10.4, 0.292], [9.87, 3.349, 8.995], [5.414, 10.019, 8.217], [6.642, 7.221, 2.257], [5.082, 4.163, 2.324], [2.379, 10.719, 8.606]], "O": [[10.117, 3.69, 5.313], [8.375, 6.734, 3.318], [0.364, 10.486, 2.561], [9.84, 6.434, 5.363], [3.928, 5.753, 6.85], [2.079, 4.716, 4.97], [6.255, 8.945, 7.088], [9.376, 8.772, 6.921], [10.825, 1.638, 0.587], [3.982, 3.285, 6.592], [5.972, 0.778, 7.659], [8.64, 10.177, 3.296], [1.529, 9.933, 9.938], [5.002, 7.423, 1.27], [8.458, 3.771, 7.889], [8.424, 1.327, 1.414], [0.336, 5.863, 2.978], [3.4, 7.04, 3.361], [0.788, 2.984, 3.082], [6.639, 2.998, 2.908], [7.458, 8.291, 1.07], [3.777, 5.12, 1.642], [2.935, 2.324, 10.378], [6.507, 5.394, 2.163], [2.704, 4.558, 8.994], [4.111, 6.736, 9.075], [1.748, 7.838, 5.34], [9.809, 7.633, 10.13], [4.643, 2.503, 1.561], [3.696, 9.632, 8.116], [6.362, 10.414, 4.911], [4.086, 1.007, 5.483], [10.1, 5.028, 9.558], [1.233, 4.069, 0.369], [9.565, 4.285, 1.452], [10.399, 8.63, 4.359], [5.908, 9.332, 9.777], [4.179, 8.386, 5.442], [1.715, 1.905, 5.905], [7.702, 4.758, 5.105], [7.769, 5.894, 10.762], [8.929, 1.969, 9.699], [10.741, 0.308, 4.891], [3.922, 0.006, 0.347], [6.208, 1.107, 10.503], [6.904, 2.373, 5.638], [6.242, 8.386, 3.527], [7.7, 7.003, 8.456], [2.408, 1.125, 1.856], [2.725, 9.6, 3.474], [9.398, 10.255, 10.664], [5.441, 4.466, 8.848], [9.562, 1.631, 6.935], [7.282, 7.302, 5.634], [0.781, 7.701, 7.66], [0.709, 2.836, 8.868], [10.31, 7.991, 1.71], [0.947, 10.637, 7.513], [6.987, 3.386, 0.312], [3.132, 1.346, 8.075], [6.141, 10.806, 1.94], [2.293, 7.347, 0.992], [4.887, 4.338, 4.205]], "Si": [[1.885, 3.418, 9.815], [4.094, 5.214, 8.438], [3.591, 6.709, 1.767], [9.404, 1.053, 0.154], [2.966, 8.26, 4.333], [3.222, 1.886, 6.589], [10.162, 10.141, 3.738], [3.533, 1.562, 0.819], [8.279, 6.252, 4.884]], "Ti": [[8.727, 3.047, 6.237], [6.708, 1.879, 1.376], [0.555, 4.43, 4.181]], "Y": [[2.943, 7.737, 7.337], [6.021, 7.124, 10.07], [1.931, 9.715, 1.222], [1.895, 0.887, 3.857], [6.65, 2.639, 9.029], [10.57, 9.284, 8.772], [0.364, 6.114, 0.612]]}}, "structure_relaxed_by_dft": {"cubic_cell_side_angstrom": 10.817, "positions_angstrom": {"Al": [[5.894, 8.627, 5.282], [9.099, 8.653, 0.634], [0.271, 1.019, 6.477], [7.785, 8.082, 7.126], [5.832, 0.923, 5.897], [10.119, 7.242, 3.277], [3.709, 4.619, 5.505], [7.856, 4.645, 1.152], [0.11, 3.128, 1.445], [8.888, 6.237, 9.456], [6.902, 9.986, 3.262], [6.479, 3.642, 4.491], [10.791, 7.87, 6.036], [5.613, 10.375, 0.296], [9.86, 3.345, 8.965], [5.407, 9.993, 8.213], [6.646, 7.206, 2.245], [5.079, 4.152, 2.308], [2.375, 10.704, 8.598]], "O": [[10.12, 3.675, 5.334], [8.379, 6.727, 3.297], [0.332, 10.512, 2.567], [9.833, 6.421, 5.346], [3.926, 5.756, 6.838], [2.083, 4.715, 4.951], [6.235, 8.915, 7.08], [9.36, 8.766, 6.899], [0.008, 1.635, 0.569], [3.981, 3.292, 6.589], [5.964, 0.765, 7.655], [8.604, 10.174, 3.32], [1.509, 9.922, 9.923], [5.007, 7.412, 1.257], [8.446, 3.775, 7.865], [8.421, 1.327, 1.416], [0.345, 5.856, 2.967], [3.381, 7.025, 3.342], [0.78, 2.986, 3.083], [6.642, 2.98, 2.905], [7.468, 8.282, 1.076], [3.783, 5.109, 1.612], [2.943, 2.328, 10.366], [6.505, 5.382, 2.158], [2.701, 4.544, 8.964], [4.091, 6.736, 9.075], [1.73, 7.814, 5.337], [9.809, 7.625, 10.122], [4.642, 2.489, 1.566], [3.688, 9.619, 8.114], [6.34, 10.387, 4.907], [4.081, 1.013, 5.483], [10.106, 5.021, 9.52], [1.231, 4.061, 0.362], [9.548, 4.257, 1.452], [10.384, 8.631, 4.358], [5.907, 9.309, 9.767], [4.162, 8.359, 5.437], [1.702, 1.918, 5.908], [7.698, 4.744, 5.08], [7.781, 5.877, 10.743], [8.913, 1.973, 9.681], [10.702, 0.333, 4.905], [3.904, 10.815, 0.349], [6.188, 1.102, 10.49], [6.895, 2.362, 5.637], [6.225, 8.353, 3.523], [7.708, 6.991, 8.438], [2.386, 1.131, 1.856], [2.688, 9.584, 3.477], [9.379, 10.243, 10.635], [5.455, 4.495, 8.844], [9.532, 1.617, 6.962], [7.271, 7.282, 5.621], [0.767, 7.682, 7.658], [0.709, 2.818, 8.84], [10.332, 8.013, 1.712], [0.956, 10.614, 7.491], [6.965, 3.38, 0.313], [3.124, 1.351, 8.072], [6.125, 10.787, 1.94], [2.296, 7.34, 0.965], [4.877, 4.322, 4.191]], "Si": [[1.884, 3.409, 9.792], [4.089, 5.214, 8.425], [3.593, 6.7, 1.746], [9.396, 1.056, 0.15], [2.948, 8.238, 4.328], [3.212, 1.893, 6.585], [10.129, 10.147, 3.754], [3.524, 1.555, 0.826], [8.272, 6.238, 4.865]], "Ti": [[8.718, 3.025, 6.231], [6.701, 1.866, 1.375], [0.551, 4.43, 4.176]], "Y": [[2.921, 7.728, 7.342], [6.019, 7.092, 10.041], [1.887, 9.705, 1.23], [1.877, 0.899, 3.858], [6.634, 2.637, 9.016], [10.543, 9.278, 8.752], [0.387, 6.115, 0.604]]}}, "run_times": ["melt and quench on the learned potential PET-MAD-S 1.6 (with VASP's single points, to correct its pressure), 6 runs (99 to 101 atoms): 5,251 to 7,307 s each on 4 vCPUs (AMD EPYC).", "r²SCAN+rVV10 relaxation in VASP, 6 runs (99 to 101 atoms): 354 to 917 s each on 16 vCPUs (AMD EPYC, Intel Xeon).", "r²SCAN response to a field in VASP, 4 runs (99 to 101 atoms): 1,406 to 2,520 s each on 16 vCPUs (AMD EPYC).", "r²SCAN+rVV10 force constants in VASP, 4 runs (99 to 101 atoms): 640 to 948 s each on 16 vCPUs (AMD EPYC, Intel Xeon).", "r²SCAN+rVV10 elastic constants in VASP, 6 runs (99 to 101 atoms): 921 to 1,414 s each on 16 vCPUs (AMD EPYC).", "HSE06 levels in VASP, 4 runs (99 to 101 atoms): 162 to 415 s each on 16 vCPUs (AMD EPYC, Intel Xeon).", "r²SCAN optical spectrum in VASP, 4 runs (99 to 101 atoms): 536 to 1,334 s each on 16 vCPUs (AMD EPYC, Intel Xeon)."]}